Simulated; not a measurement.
{"formula": "Cs2AmS3", "space_group": "C2/m", "property": "relaxed structure and formation energy", "method": {"name": "r²SCAN+rVV10", "program": "dft", "known_error": "On compounds of Pa to Cm in our tests, with or without rVV10, it missed over 50 measured formation enthalpies by 0.07 to 0.08 eV per atom and 147 volumes by 2.2% on average."}, "notes": ["DFT took every step of the relaxation. No distortion of lower symmetry was looked for, except any that an order of spins or orbitals brings, so the crystal may be unstable against one.", "The values with spin–orbit coupling rest on a further run, with no atom moved and the spins started along c. All the others leave it out. With Pa to Cm we haven't tested the coupling's effect on the formation energy against measurement, and it can differ much between functionals and between programs.", "The hull is built from a list of measured and predicted phases of these elements, in the same method. Most of those were relaxed by a learned potential and then loosely by DFT, which in a few left the potential's cell as it was.", "In our tests the cohesive energies of Th to Cm missed by up to 1 eV per atom.", "The density takes Am's mass number as 243.", "The states at the Fermi level are averaged over about 0.1 eV.", "A label such as Cs1 counts that element's sites, in the structure's order.", "Our list of phases has no other structure of this formula, so none was compared.", "Nearly all the compounds of Am from which the hull is built are copies of like elements' compounds, so a missing competing phase is likelier than usual.", "A partly filled 5f shell has several states in r²SCAN, and a calculation can end in one that is up to 0.1 eV per atom above the lowest, with another gap and another ranking of the magnetic orders. In our tests against measurement, r²SCAN bound trivalent americium too weakly, by about 0.8 eV for each Am atom, and tetravalent by 0.4. So it can make americium divalent where it really isn't.", "The moments on americium are the spins alone, without the orbital moment. In trivalent americium, the usual kind, the orbital moment cancels the spin, so americium may really have no moment.", "Americium has no stable isotope, so this crystal is radioactive.", "r²SCAN puts the filled 5f levels of americium too high and the empty ones too low, which can close a gap.", "r²SCAN+rVV10 can give a metal moments that are too large, or that the real one lacks, and can choose the wrong order."], "caution": "Some of these results are doubtful; see the notes after them.", "values": {"formation_energy_eV_per_atom": -1.526, "energy_above_hull_meV_per_atom": 117, "cohesive_energy_eV_per_atom": 3.76, "band_gap_eV": 0.0, "states_at_fermi_level_per_eV_per_atom": 0.38, "unenhanced_sommerfeld_coefficient_mJ_per_K2_per_mol_of_atoms": 0.9, "density_g_per_cm3": 5.17, "volume_Å3_per_atom": 32.4, "magnetic_order": "antiferromagnetic", "kind_of_order_is_decided_in_this_method": false, "net_moment_μB_per_formula_unit": 0.0, "formation_energy_with_spin_orbit_eV_per_atom": -1.567, "band_gap_with_spin_orbit_eV": 0.0, "states_at_fermi_level_with_spin_orbit_per_eV_per_atom": 0.47, "dimensions_of_bonding": 3, "is_polar": false, "nearest_neighbours_Å": {"Am–S": 2.75, "Cs–S": 3.26}, "neighbours": {"Cs1": "6 S (2 at 3.26 and 4 at 3.67 Å, the nearest two 180° apart)", "Cs2": "6 S (2 at 3.30 and 4 at 3.35 Å) [CsS₆ octahedron, angles 78 to 102°]", "Cs3": "6 S (2 at 3.32, 2 at 3.58 and 2 at 3.76 Å)", "Am": "6 S (4 at 2.75 and 2 at 2.77 Å) [AmS₆ octahedron, angles 74 to 102°]", "S1": "2 Am at 2.75 Å (106° apart) and 4 Cs (1 at 3.26, 1 at 3.30 and 2 at 3.58 Å)", "S2": "2 Am at 2.75 and 2.77 Å (103° apart) and 4 Cs at 3.32 to 3.76 Å"}, "shortest_distances_of_other_pairs_Å": {"Cs–Cs": 3.83}, "lowest_mixture_of_other_formulas": [{"formula": "CsAmS2", "space_group": "P6_3/mmc", "share_of_atoms": 0.667, "formation_energy_eV_per_atom": -1.884, "structure_is_by_analogy": true}, {"formula": "Cs2S2", "space_group": "Pbam", "share_of_atoms": 0.333, "formation_energy_eV_per_atom": -1.16, "structure_is_by_analogy": true}], "energy_above_that_mixture_meV_per_atom": 117}, "structure": {"cell": {"a": 7.544, "b": 13.007, "c": 8.323, "beta": 107.8}, "sites": [["Cs", "2a", 0, 0, 0], ["Cs", "2d", 0, 0.5, 0.5], ["Cs", "4g", 0, 0.3528, 0], ["Am", "4h", 0, 0.1683, 0.5], ["S", "4i", 0.1691, 0, 0.6832], ["S", "8j", 0.2335, 0.1973, 0.3075]], "relaxed_in": "r²SCAN+rVV10", "before_relaxation": {"source": "a guess, made by putting other elements into a known structure and scaling its cell", "space_group": "C2/m", "cell": {"a": 7.845, "b": 13.565, "c": 8.423, "beta": 108.51}, "sites": [["Cs", "2a", 0, 0, 0], ["Cs", "2d", 0, 0.5, 0.5], ["Cs", "4g", 0, 0.3451, 0], ["Am", "4h", 0, 0.1675, 0.5], ["S", "4i", 0.1869, 0, 0.6989], ["S", "8j", 0.2397, 0.1913, 0.299]]}}, "notes_on_the_results": {"notes": ["Through its 6 S, Am shares edges with 3 Am. That count leaves out Cs.", "The formation energy is relative to bcc Cs, double hcp Am (antiferromagnetic in r²SCAN+rVV10, unlike the real metal) and orthorhombic S₈.", "The Cs₂S₂ in the mixture lies 13 meV per atom below a measured form, which is in space group Immm (COD 1529661).", "The magnetic order is undecided, since the lowest states are too close to rank with confidence.", "In its magnetic order, a distortion shifts atoms by up to 0.02 Å, which is averaged out in the structure that is given. Before that averaging, Am has 6 S at 2.72 to 2.80 Å."]}, "run_times": {"relaxation_and_ground_state": ["r²SCAN+rVV10 single point (12 atoms, 3×3×3 k-mesh, spin-polarised): 86 s on 4 vCPUs (Intel Xeon).", "r²SCAN+rVV10 single point, 18 runs (spin-polarised): from 26 s (12 atoms, 100 k-points, light settings) to 4.5 min (24 atoms, 144 k-points) on 16 vCPUs (Intel Xeon), summing to 20 min.", "r²SCAN+rVV10 single point (48 atoms, 72 k-points, spin-polarised): 15 min on 32 vCPUs (Intel Xeon).", "r²SCAN+rVV10 relaxation, 2 runs (spin-polarised): 6.6 min (12 atoms, 100 k-points, 10 steps) and 67 min (48 atoms, 72 k-points, 6 steps) on 16 vCPUs (Intel Xeon).", "r²SCAN+rVV10 single point with band energies (48 atoms, 72 k-points, bands at 62 k-points, spin-polarised): 15 min on 16 vCPUs (Intel Xeon).", "r²SCAN+rVV10 single point with density of states (48 atoms, 16 k-points, 128-point k-mesh for the density of states, spin-polarised): 7.0 min on 16 vCPUs (Intel Xeon).", "r²SCAN+rVV10+SOC single point with density of states (48 atoms, 16 k-points, 128-point k-mesh for the density of states): 2.4 h on 16 vCPUs (Intel Xeon).", "Together these used 78 vCPU-hours."]}}